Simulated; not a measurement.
{"formula": "Ca2HfSnN4", "space_group": "P2/m", "property": "large polarons", "method": {"name": "r²SCAN, by Fröhlich's model and Feynman's solution of it, from the band masses, the Born charges and the vibrations at Γ", "program": "dft", "known_error": "In our tests on six simple semiconductors and halides, the electrons' coupling lay within 20% of the value that follows from measurements in five (listed by Devreese, arXiv:cond-mat/0004497) and was half of it in CuCl (whose measured phonon we took from memory), and holes, edges of d or f bands and compounds of Pb, Bi or Po weren't tested."}, "notes": ["Spin–orbit coupling is left out. Where an edge is made of the levels of Hf or Sn, other than s levels, it can change that carrier's mass severalfold, and the other values change with the mass.", "Masses are in electron masses, at the polar phonons' energy from each band edge, and α is the Fröhlich coupling. The model leaves out short-range forces, which can trap a carrier whatever its α.", "Here k is in the reciprocal vectors of the cell that is given.", "The remaining notes are on the crystal's structure and ground state.", "The gap in r²SCAN is typically 20 to 30% too narrow, by our tests."], "values": {"electron_frohlich_coupling": 1.12, "electron_polaron_binding_meV": 74, "electron_polaron_mass_m_e": 0.52, "hole_frohlich_coupling": 1.38, "hole_polaron_binding_meV": 93, "hole_polaron_mass_m_e": 0.88, "mean_longitudinal_polar_phonon_meV": 66}, "structure": {"cell": {"a": 5.728, "b": 3.281, "c": 5.915, "beta": 109.63}, "sites": [["Ca", "1a", 0, 0, 0], ["Ca", "1e", 0.5, 0.5, 0], ["Hf", "1f", 0, 0.5, 0.5], ["Sn", "1g", 0.5, 0, 0.5], ["N", "2m", 0.2302, 0, 0.719], ["N", "2n", 0.2607, 0.5, 0.2854]], "relaxed_in": "r²SCAN", "starting_structure": "a calculated one from the Alexandria database"}, "ground_state": {"method": "r²SCAN", "program": "dft", "energy_above_hull_meV_per_atom": 46, "magnetic_order": "none"}, "notes_on_the_results": {"notes": ["ε∞ is 7.31 and ε₀ is 45.0, and 1/ε∞ − 1/ε₀, as a mean over directions, is 0.114. The longitudinal polar modes that screen most lie between 50 and 77 meV.", "Electrons, at the zone-boundary point k = (0.5, 0.5, −0.5): the conductivity mass is 0.42, and α uses ⟨√m⟩² = 0.44. Summed over the polar modes, α is 1.12, and with a mean phonon of 65 meV the length √(ħ/2mω) is 11.5 Å. The polaron is bound by 74.4 meV, and its mass is 0.52. With the band's anisotropy, the coupling adds to the polaron's mass, to first order, as α = 1.24 would in a round band. By direction and band, the masses run from about 0.23 to 0.77 or more, so one mass stands for them only roughly.", "Holes, at Γ: the conductivity mass is 0.64, and α uses ⟨√m⟩² = 0.68. Summed over the polar modes, α is 1.38, and with a mean phonon of 66 meV the length √(ħ/2mω) is 9.2 Å. The polaron is bound by 92.7 meV, and its mass is 0.88. With the band's anisotropy, the coupling adds to the polaron's mass, to first order, as α = 1.73 would in a round band. By direction and band, the masses run from about 0.30 to 2.5 or more, so one mass stands for them only roughly.", "Each band within 0.12 eV of an edge is calculated out to 0.4 Å⁻¹ from it, and interpolated smoothly between the calculated directions. The conductivity mass is from the carriers' mean squared speed in those bands, by Boltzmann's weights. Their kT is set to two fifths of the phonons' energy, so that a parabolic band's current would be carried at that energy.", "For the coupling and the range of masses, a band is taken as a parabola in each direction, which understates α and the polaron's mass where it flattens further out. Where it doesn't reach the phonons' energy, the parabola is fitted where it comes nearest to that, and is rough. In the coupling, a split-off band counts by its Boltzmann factor at 300 K, or is left out if it's over 0.04 eV away and flat in some direction. A polaron's mass is the conductivity mass times the factor that Feynman's whole solution gives for the ellipsoid that best fits its band."]}, "run_times": {"this_property": ["r²SCAN DFPT Γ-point phonons, permittivity and Born charges with their ground state (8 atoms, 140 k-points, 576-point k-mesh for the density and further k-points of its own for the field's response): 1.9 min on 16 vCPUs (Intel Xeon).", "r²SCAN single point with band energies, 4 runs (8 atoms, 96 k-points): from 8 s (bands at 1 k-point) to 30 s (bands at 105 k-points) on 4 vCPUs (Intel Xeon), summing to 63 s.", "Together these used 35 vCPU-minutes."]}}